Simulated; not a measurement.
{"formula": "Sr4VMoO8", "space_group": "C2/m", "property": "refractive index and optical absorption", "method": {"name": "r²SCAN+U by independent particles, moved to HSE06's gap, without excitons, local fields, phonons or spin–orbit coupling", "program": "dft", "known_error": "We have no test on magnets, and in our tests on 54 other crystals with direct gaps over 1.2 eV, it missed the refractive index measured below the gap by 3% on average."}, "notes": ["The onsets share the error of HSE06's gap. In our tests on 44 magnetic insulators of 3d metals, HSE06 missed the measured gap, mostly an edge of absorption, by 0.7 eV on average, and was usually too wide.", "The remaining notes are on the crystal's structure and ground state.", "The gap in r²SCAN+U may be too narrow, but a U on Mo or W can also open a gap in a crystal that is really a metal.", "r²SCAN+U can choose the wrong magnetic order, or give one to a crystal that really has none.", "With a U, an order of the d orbitals can distort a crystal far more than it really does."], "caution": "Some of these results are doubtful; see the notes after them.", "values": {"refractive_index_at_long_wavelengths": 2.38, "electronic_permittivity": 5.77, "refractive_index_at_589_nm": 2.11, "refractive_index_at_589_nm_by_polarisation": {"at 45° from c": 1.72, "along b": 2.15, "at 45° from a": 2.46}, "birefringence_at_long_wavelengths": 0.77, "birefringence_at_589_nm": 0.744, "abbe_number": null, "onset_of_direct_absorption_at_1_per_μm_eV": 1.81, "onset_above_band_gap_eV": 0.01, "onset_of_direct_absorption_at_10_per_μm_eV": 1.84, "direct_absorption_at_589_nm_per_μm": 28, "efficiency_of_an_ideal_solar_cell_0.5_μm_thick_by_direct_absorption_percent": 26.5}, "structure": {"cell": {"a": 5.515, "b": 12.696, "c": 5.512, "beta": 90.8}, "sites": [["Sr", "4g", 0, 0.3521, 0], ["Sr", "4h", 0, 0.1458, 0.5], ["V", "2a", 0, 0, 0], ["Mo", "2d", 0, 0.5, 0.5], ["O", "4g", 0, 0.1592, 0], ["O", "4h", 0, 0.3385, 0.5], ["O", "4i", 0.246, 0, 0.7527], ["O", "4i", 0.2563, 0, 0.2554]], "relaxed_in": "r²SCAN+U (U = 1 eV on V and 2.7 eV on Mo)", "starting_structure": "a guess, made by putting other elements into another crystal's structure, and relaxing or resizing it with learned potentials"}, "ground_state": {"method": "r²SCAN+U", "program": "dft", "energy_above_hull_meV_per_atom": 0, "magnetic_order": "antiferromagnetic", "kind_of_order_is_decided_in_this_method": false}, "notes_on_the_results": {"notes": ["Those differ slightly, which adds to the error of any difference between the runs, and can by itself fail a check.", "Every transition is moved up by 0.93 eV, which makes the least direct gap 1.81 eV, as in HSE06. That is also its band gap, to within 0.02 eV.", "The transition across r²SCAN+U's least direct gap is forbidden or nearly so: its Kane energy 2|p|²/m is under 0.01 eV. No transition at that point up to 3.0 eV higher has a mean Kane energy of 1 eV. But absorption is strong just above that gap, so the transition across the least direct gap doesn't describe the edge.", "Some polarisation reaches 1 per μm at 1.81 eV, and at 2.40 eV all of them do, a spread of 0.59 eV. The first polarisation lies at 45° from c and the last at 5° from b, 90° apart.", "Up to 9 eV, the mean ε₂, smoothed by 0.1 eV, has peaks of 11 at 1.9 eV, 2.9 at 2.9 eV and 3.1 at 5.2 eV.", "Light of 589 nm lies above the direct gap, so the index there is the real part of a complex one, which we haven't tested and which can change fast with the wavelength. The mean index doesn't rise from 656 nm to 486, where it is 3.67 and 1.77, so it has no Abbe number.", "The mean indices, the absorption, its onsets and the efficiency are from n and k averaged over the three principal polarisations, whose permittivities are the eigenvalues of the complex tensor. The electronic permittivity is the mean of those eigenvalues in the static limit, and so needn't be the mean index squared. At 589 nm the three polarisations have indices of 1.72, 2.15 and 2.46, and coefficients 4πk/λ of 84, 0.22 and 0.71 per μm. The onsets that are given for single polarisations are for linear ones, which needn't be these. Where the polarisations differ much, a real film or powder can be far from their mean, depending on its grains' size and orientation. Strong transitions at lower photon energies push at least one polarisation's ε₁ near or below zero there. Local fields and those transitions' lifetimes would move and weaken that resonance, so the values at this wavelength are only rough.", "Sunlight (AM1.5G) offers 19.6 mA/cm² above the band gap of 1.80 eV, of which a film 500 nm thick on a mirror, with no reflection at its front, absorbs 19.2. With only the radiative loss of a perfect absorber with that gap, a film's efficiency would be 26.5%. That is as uncertain as the absorption near the edge.", "The shift exceeds the gap that it corrects, so the strength of the absorption near the edge is uncertain. Where that absorption is strong, the index is uncertain too, even at long wavelengths. In a magnet one shift for all transitions is crude, and those within an ion's own shell, which colour many such crystals, are missing.", "HSE06 can hold up moments and open a false gap in a compound of a 4d or 5d metal that is really a metal, as many ruthenates and molybdates are.", "The remaining notes are on the crystal's structure and ground state.", "The crystal's relaxation began in space group Cmmm with 14 atoms in the primitive cell, and didn't keep that symmetry.", "The lowest calculated mixture of competing phases rests on the fitted energy of Mo, with which that metal's compounds are usually off by 0.1 eV for each of its atoms, and seldom by over 0.3. Alloys and other metal-rich compounds of Mo are left out in r²SCAN+U, and one of them might lower the mixture."]}, "run_times": {"this_property": ["HSE06 single point with band energies (28 atoms, 18 k-points, bands at 7 k-points, spin-polarised): 10 min on 16 vCPUs (AMD EPYC).", "PBEsol+U single point, 2 runs (28 atoms, 12 k-points, spin-polarised): 16 to 18 s each on 4 vCPUs (AMD EPYC).", "PBEsol+U search for the lowest filling of the orbitals (28 atoms, 12 k-points, spin-polarised, light settings): 2.0 min on 4 vCPUs (AMD EPYC).", "HSE06 single point with band energies (28 atoms, 18 k-points, bands at 7 k-points, spin-polarised): 67 s on 16 vCPUs (AMD EPYC).", "r²SCAN+U single point with independent-particle optics (28 atoms, 120 k-points, 258 bands, k·p interpolation between the k-points, spin-polarised): 3.4 min on 16 vCPUs (AMD EPYC).", "r²SCAN+U single point with independent-particle optics (28 atoms, 120 k-points, 1 k-point for the optics, 96 empty bands, spin-polarised): 79 s on 16 vCPUs (AMD EPYC).", "Together these used 4.4 vCPU-hours."]}}